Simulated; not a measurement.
{"material": "A free film of anatase (I4₁/amd) TiO2 with (100) faces, 9 layers of cations thick, at its crystal's own lattice, bare", "series": ["A free film of anatase (I4₁/amd) TiO2 with (100) faces, at its crystal's own lattice, bare. What changes is the thickness."], "method": "Plane-wave PAW DFT in VASP 6.6.1, with static nuclei and a 600 eV cutoff, on a neutral periodic film of Ti18O36 with 14 Å of vacuum and a dipole correction. It was cut from the crystal's r²SCAN+rVV10 structure (indexed on a cell of 3.775, 3.775 and 9.530 Å at 90.0°, 90.0° and 90.0°), with a face of 3.775 × 9.530 Å at 90.0°. Energies are on a 3×1 k-mesh that is shifted off Γ. Levels are on a 4×2 one with Γ, which can miss a band's edge, and so are HSE06's energies, as differences from r²SCAN+rVV10's. One-shot HSE06 is HSE06's energy and levels on r²SCAN+rVV10's orbitals, without self-consistency. There is no vibrational energy, substrate or electrode. The learned potential PET-MAD, with an electrostatic term of ours, relaxed 184 arrangements of a face on 1 cut between the layers of cations, with the inside held, and then 10 whole films. With its steps, r²SCAN+rVV10 relaxed 1 structure. No larger cell was searched, and no other phase unless the film fell into it. Every atom was free, with no symmetry. The other functionals' values are single points on that structure and on its crystal's. By our own marks, a film keeps its phase if at most a twentieth of its middle layers' bonds break, as few are new, and as vectors they lie within 0.35 Å of the crystal's on average. A bond that moves by over 1.2 Å counts as broken.", "known_errors": ["r²SCAN+rVV10's bare surface energies, as means over Wulff shapes, against 17 measured on oxides, nearly all by calorimetry on powders: 28% off on average (our mark is 25%), and 7 are too large in size; the changes between them are 79% off (mark 50%), and 37 of 49 go the right way. This missed our marks. The measurements disagree too: monoclinic ZrO2 has 3.45 J/m² by its heat of solution (Radha et al., 2009), and 1.93 by that of adsorbing water (Drazin and Castro, 2015).", "r²SCAN+rVV10's shifts of the outer atoms, against 18 from diffraction on TiO2, Al2O3, MgO and ZnO: 64% off on average (our mark is 40%), and 12 are too large in size; 16 of 18 have the right sign. This missed our marks.", "The crystals' ionisation energies in HSE06, one-shot or self-consistent, against 9 from photoemission on oxides and GaN: 7% off on average (our mark is 10%), and 3 are too large in size; the changes between them are 71% off (mark 50%), and 24 of 27 go the right way. This missed our marks.", "A search with twice the effort, from another seed, found a lower form, by over 0.02 J/m², in 0 of 40 bare films that keep their phase. The largest gain was 0.00 J/m², or 0% of their mean surface energy.", "The records give the forms so found, but a film with no such start may have missed as much.", "In PBEsol, Quantum ESPRESSO's energies for each area differ from VASP's by 1.1% on average, in 82 of our bare films.", "On average over the 83 of our bare TiO2 films that had both, one-shot HSE06 differs from self-consistent HSE06 by 1.2% in the energy for each area, -0.04 eV (-0.4%) in the ionisation energy and +0.40 eV (+10.1%) in the gap.", "All these functionals put the anatase, brookite and α-PbO₂-type crystals under rutile, but calorimetry has the first two 27 and 7 meV per cation over it (Ranade et al., 2002), so comparisons of TiO2's phases are biased against rutile."], "thickness_at_the_crystal's_density_nm": 1.7, "r²SCAN+rVV10_phase": "Of the 48 bonds that its middle has as cut, it has broken 0, and it has made 0 new. As vectors they lie 0.04 Å from the crystal's. The coordination there is 6.0. So it keeps its phase.", "energies": {"about": "The film's energy over that of its crystal, for the area of its two faces, so it's their mean.", "surface_energy_J_per_m2": {"r²SCAN+rVV10": 0.989, "r²SCAN": 0.803, "PBEsol": 0.715, "LDA": 0.93, "one-shot HSE06": 0.711, "spread_as_percent_of_the_main_value": 28}, "the_compound's_usual_phase": "rutile (P4₂/mnm)", "the_film's_energy_over_that_phase's_crystal_meV_per_cation": {"r²SCAN+rVV10": 242.4, "r²SCAN": 157.9, "PBEsol": 114.9, "LDA": 196.3, "one-shot HSE06": 86.9}, "its_own_crystal's_part_of_that_meV_per_cation": {"r²SCAN+rVV10": -4.3, "r²SCAN": -42.5, "PBEsol": -63.4, "LDA": -35.8, "one-shot HSE06": -90.5}}, "r²SCAN+rVV10_stress": {"about": "The film's stress beyond its crystal's, as the mean of its two faces. It's positive where a face would shrink, and x is along the cell's first axis.", "surface_stress_N_per_m": {"xx": 2.68, "yy": 1.33, "xy": 0.0}}, "levels_eV": {"the_top's_vacuum_over_the_bottom's": {"r²SCAN+rVV10": -0.01, "r²SCAN": -0.01, "PBEsol": -0.01, "LDA": -0.01}, "about_the_edges": "Against the vacuum beside each face. The film's own edges are its last filled and first empty levels, wherever in the film they lie. The crystal's edges are those of the bulk, placed by the mean potential at the middle layers' cations, so they leave out surface states and confinement.", "the_film's_own_edges": {"r²SCAN+rVV10": {"top": {"ionisation_energy": 7.36, "electron_affinity": 4.76}, "bottom": {"ionisation_energy": 7.37, "electron_affinity": 4.77}, "gap": 2.6}, "one-shot HSE06": {"top": {"ionisation_energy": 8.06, "electron_affinity": 3.94}, "bottom": {"ionisation_energy": 8.07, "electron_affinity": 3.95}, "gap": 4.12}}, "the_crystal's_edges": {"r²SCAN+rVV10": {"top": {"ionisation_energy": 7.44, "electron_affinity": 4.89}, "bottom": {"ionisation_energy": 7.45, "electron_affinity": 4.9}, "gap": 2.55}, "one-shot HSE06": {"top": {"ionisation_energy": 8.13, "electron_affinity": 4.07}, "bottom": {"ionisation_energy": 8.14, "electron_affinity": 4.08}, "gap": 4.06}}}, "r²SCAN+rVV10_structure": {"about": "Coordinations are Hoppe's effective ones, with their weighted bond lengths. An anion's charge is Bader's, with its hydrogens'. A face's anions are those down to 1.2 Å under its outer layer of cations.", "space_group_within_0.05_A": "Pmma", "its_cut_leaves_two_like_faces": true, "the_crystal": {"coordination": 6.0, "bond_A": 1.945, "bader_charge_e": 2.36, "anions": ["4 O on 3 cations at 1.95 Å, -1.18 e"]}, "layers_of_cations_from_the_top": {"coordination": [4.5, 5.7, 5.9, 6.0, 5.9, 6.0, 5.9, 5.7, 4.5], "bond_A": [1.881, 1.951, 1.937, 1.95, 1.941, 1.95, 1.937, 1.951, 1.881], "bader_charge_e": [2.28, 2.33, 2.37, 2.36, 2.37, 2.36, 2.37, 2.33, 2.28]}, "spacings_between_them_A": [1.638, 2.073, 1.798, 1.919, 1.918, 1.798, 2.073, 1.638], "their_changes_from_the_crystal's_percent": [-13.2, 9.8, -4.8, 1.7, 1.6, -4.7, 9.8, -13.2], "each_face's_anions_and_any_foreign_ones_inside": {"top": ["2 O on 2 cations at 1.83 Å, -1.03 e", "2 O on 3 cations at 2.00 Å, -1.25 e"], "bottom": ["2 O on 2 cations at 1.83 Å, -1.03 e", "2 O on 3 cations at 2.00 Å, -1.25 e"]}, "cell_A": [[3.775, 0.0, 0.0], [0.0, 9.53, 0.0], [0.0, 0.0, 29.5]], "fractional_positions": {"O": "0.5005 0.0383 0.7631; 0.0004 0.2115 0.7631; 0.5004 0.4434 0.7563; 0.0003 0.8064 0.7563; 0.0003 0.5427 0.6941; 0.5003 0.7072 0.6940; 0.0004 0.9697 0.6917; 0.5003 0.2802 0.6917; 0.5002 0.4544 0.6290; 0.0002 0.7956 0.6290; 0.5002 0.0412 0.6266; 0.0002 0.2088 0.6266; 0.0000 0.5421 0.5649; 0.5000 0.7080 0.5649; 0.0000 0.9576 0.5635; 0.5000 0.2925 0.5635; 0.4998 0.0422 0.5000; 0.4999 0.4594 0.5000; 0.9998 0.2080 0.5000; 0.9999 0.7908 0.5000; 0.4997 0.2926 0.4365; 0.9997 0.9577 0.4365; 0.9997 0.5422 0.4351; 0.4997 0.7081 0.4351; 0.9995 0.2090 0.3734; 0.4995 0.0413 0.3734; 0.4996 0.4546 0.3710; 0.9995 0.7957 0.3710; 0.4992 0.2804 0.3083; 0.9993 0.9699 0.3083; 0.9993 0.5429 0.3060; 0.4993 0.7074 0.3060; 0.4993 0.4436 0.2437; 0.9992 0.8066 0.2437; 0.9991 0.2117 0.2369; 0.4991 0.0385 0.2369", "Ti": "0.0005 0.9959 0.7518; 0.5004 0.2539 0.7518; 0.5003 0.4997 0.6962; 0.0003 0.7502 0.6962; 0.0002 0.9994 0.6260; 0.5002 0.2506 0.6260; 0.5000 0.5009 0.5651; 0.0000 0.7492 0.5650; 0.9998 0.9988 0.5000; 0.4999 0.2514 0.5000; 0.4997 0.5009 0.4350; 0.9997 0.7493 0.4350; 0.4995 0.2507 0.3740; 0.9995 0.9996 0.3740; 0.4993 0.4999 0.3038; 0.9993 0.7504 0.3038; 0.4990 0.2542 0.2482; 0.9991 0.9961 0.2482"}}, "run_times": ["a crystal's r²SCAN+rVV10 relaxation in VASP, with steps from PET-MAD, 2 runs (6 atoms): 218 to 370 s each on 8 vCPUs (AMD EPYC, Intel Xeon).", "a search of the faces with the learned potential PET-MAD, 2 runs (54 atoms): 165 to 504 s each on 16 vCPUs (AMD EPYC, Intel Xeon).", "a film's r²SCAN+rVV10 relaxation in VASP, with steps from PET-MAD (54 atoms): 649 s on 16 vCPUs (Intel Xeon).", "a film's single points in VASP, in r²SCAN+rVV10, r²SCAN, PBEsol and the LDA, with Bader's charges by critic2 (54 atoms): 1,908 s on 16 vCPUs (AMD EPYC).", "a film's one-shot HSE06 single point in VASP, after one in r²SCAN+rVV10 (54 atoms): 2,120 s on 16 vCPUs (AMD EPYC).", "a crystal's single points in VASP, in r²SCAN+rVV10, r²SCAN, PBEsol and the LDA, with Bader's charges by critic2, 3 runs (6 atoms): 139 to 302 s each on 8 vCPUs (AMD EPYC).", "a crystal's one-shot HSE06 single point in VASP, after one in r²SCAN+rVV10, 3 runs (6 atoms): 133 to 351 s each on 8 vCPUs (AMD EPYC)."]}